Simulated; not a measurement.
{"formula": "La2Rh3Sb2", "space_group": "I2_13", "property": "plasma frequency and Fermi velocity", "method": {"name": "r²SCAN", "program": "The DFT code and BoltzTraP2 26.3.1", "known_error": "In our tests on 28 metals, its plasma frequencies missed the measured ones by 13% in the median and were mostly too high, most of all in the magnets Fe and FeSn, at 1.7 and 2.6 times the measured."}, "notes": ["BoltzTraP2 interpolated the bands from 1956 irreducible k-points. The sums over the Fermi surface are at 300 K, without spin–orbit coupling. The plasma frequency is Drude's, unscreened. All electrons are taken to have one mean free path λ, which isn't calculated. Correlations that make electrons heavier are left out."], "structure": {"cell": {"a": 8.726}, "sites": [["La", "8a", 0.0046, 0.0046, 0.0046], ["Rh", "12b", 0.2226, 0, 0.25], ["Sb", "8a", 0.2882, 0.2882, 0.2882]], "relaxed_in": "r²SCAN", "starting_structure": "a calculated one from the Alexandria database"}, "values": {"plasma_frequency_eV": 1.38, "rms_fermi_velocity_1e5_m_per_s": 2.2, "resistivity_times_mean_free_path_1e-16_ohm_m2": 62.1}, "ground_state": {"method": "r²SCAN", "program": "dft", "energy_above_hull_meV_per_atom": 24, "magnetic_order": "none"}, "notes_on_the_results": {"notes": ["On their own k-mesh, these sums have 0.36 states per eV and atom at the Fermi level."]}, "run_times": {"this_property": ["r²SCAN single point with band energies (14 atoms, 6×6×6 k-mesh, bands at 18 k-points): 38 s on 4 vCPUs (AMD EPYC).", "r²SCAN single point with band energies, 11 runs (14 atoms, 6×6×6 k-mesh): from 14 s (bands at 45 k-points) to 1.9 min (bands at 978 k-points) on 16 vCPUs, summing to 11 min.", "BoltzTraP2, band interpolation and Boltzmann transport, 6 runs (14 atoms, 6 bands): from 3 s (18 irreducible k-points) to 48 s (1,956 irreducible k-points) on 4 vCPUs, summing to 67 s.", "Together these used 3.0 vCPU-hours."]}}